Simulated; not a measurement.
{"formula": "MgO", "crystal": "MgO", "space_group": "Fm-3m", "property": "how much a point defect lowers the lattice thermal conductivity", "of": {"defect": "V on Mg's site", "site": "4a (0, 0, 0)", "charge": 1, "unpaired_electrons": 2, "guest's_distance_from_that_site_in_r²SCAN_Å": 0.0, "masses_amu": {"V": 50.9, "Mg": 24.3}, "1e20_per_cm3_as_percent_of_the_atoms": 0.092}, "series": ["Defects on Mg's site in MgO, at a charge of +1, as scatterers of heat", "V on Mg's site in MgO, at each charge, as a scatterer of heat", "V on Mg's site in different crystals, at a charge of +1, as a scatterer of heat"], "method": {"programs": "VASP 6.6.1 for the forces, phono3py 4.13 for three-phonon scattering and the Boltzmann equation, FourPhonon 1.3 for four-phonon scattering, and our own scripts for the sum over the three lowest branches, isotope scattering (by Tamura's formula), relaxations, force constants and T-matrix", "steps": ["The defect's spin and starting structure were taken from a separate search of ours in VASP, among several structures. By that search's energies in r²SCAN, set against HSE06's band edges, this is its stable charge for Fermi levels from 2.09 to 3.76 eV above the valence-band top, in a gap of 6.54 eV.", "It was relaxed in r²SCAN in supercells of 64 and 216 sites, and from r²SCAN's structure in HSE06 and in PBEsol in 64, each at that method's own lattice constants, in a uniform background charge, with its spin held. Since one k-point can distort a defect in the small supercell, r²SCAN relaxed it there with 4 symmetric ones, and the force that one alone then leaves was taken out of the other two methods' relaxations. Its distances and stretching constants are given for the large supercell in r²SCAN, and for the small one in the other two.", "In each of those, force constants were calculated for the guest and its first neighbours, and for any far-moved or spin-bearing atoms and their neighbours, by moves of ±0.02 Å, with symmetry used for equivalent atoms. In r²SCAN's small supercell that was done for the nearest 19 atoms, out to about the second neighbours, and every method takes the outer ones' part from there. HSE06 and PBEsol take the change from the small supercell to the large one from r²SCAN. Further out, to about 8 Å, the change in the force constants comes from the defect's strain and the pure crystal's third-order constants.", "Each phonon's rate of scattering is the T-matrix's, which holds to all orders for one defect in an endless crystal (after Mingo and others, 2010). It's averaged over the defect's orientations, multiplied by the concentration, and added to the phonon's other rates. A rate that is given for a frequency is a weighted mean over the phonons within about 12% of it, each scaled to it as the fourth power (or within about 20% and as the square, for the pure crystal's). So near a sharp resonance it can be far from the rate at that very frequency. Mass and bonds interfere, so their separate parts don't add up to the whole. A resonance here is a frequency at which one scattering channel's phase shift rises through an odd multiple of π/2, where that channel scatters as strongly as it can. It may be sharp or very broad, and is counted only if the shift goes on by at least 0.1π before it falls back. The shifts are found with the crystal's spectrum smoothed over about 0.2% of its highest frequency, so a resonance that needs a sharper feature of that spectrum, such as a flat band's edge, isn't counted. In 200 tests on coarser grids of frequencies and wavevectors, 96% gave the same result within 3%. In the others the lowest resonance moved by up to 60%, or was found on only one grid.", "The pure crystal was relaxed in each method, at 0 K and with no thermal expansion. HSE06's was relaxed in r²SCAN with the hybrid's change in the forces and stress added, as found in a supercell of 64 atoms.", "Its harmonic force constants come from moving each atom by ±0.02 Å, in r²SCAN in a supercell of 216 atoms. HSE06's and PBEsol's are those, plus the method's own difference from r²SCAN in 64 atoms. Each supercell has one k-point, away from Γ, and a cutoff of 420 eV. The dipoles' long-range part has VASP's Born charges in PBEsol, and the electronic permittivity in r²SCAN from our DFT code. It's multiplied by 1.01 in HSE06 and 0.92 in PBEsol, as fitted to their distant force constants.", "Its third- and fourth-order constants were fitted to the forces in small, randomly shaken supercells, in r²SCAN and in PBEsol. HSE06 has no fit of its own. It takes r²SCAN's, with the third order multiplied by 0.98, the ratio of the two methods' cubic forces in one shaken supercell.", "The conductivity is the lattice's alone, with three-phonon, four-phonon and natural isotope scattering, and is a mean over directions unless one is named. Relaxation times were summed over a mesh of 29,791 wavevectors, except in the three lowest branches, which our own script summed over 6,000 distinct ones that crowd towards Γ. There the three- and four-phonon rates are interpolated, with the three-phonon ones near Γ calculated on meshes two and four times as fine. For longer waves than were calculated, both are taken to fall as the square of the frequency. What the full solution of the Boltzmann equation adds to the relaxation times' result was taken from a mesh of 9,261 wavevectors, and the tunnelling between branches was added."], "known_error": "This method missed our pass mark against measurements at 300 K. For 11 impurities that give few free carriers, r²SCAN's added thermal resistivity is typically off by a factor of 1.6, either way, where the mark was 1.5. The worst three are off by 2.5 to 3, and the conductivity itself typically by 22%. Of 21 pairs of their samples that differ clearly, 15 are in the right order. A twelfth impurity gave no result. No oxide is in that check. It's much worse for dopants that give free carriers. For five in Si, 3C-SiC and GaN, the measured added resistivity is typically four times r²SCAN's, and can be far more, probably because the carriers' own scattering is left out. So these values aren't those of a crystal with that many free carriers. The change in the force constants is cut off beyond the nearest atoms, in every method alike. Against r²SCAN's own forces for a frozen sound wave, on ten dopants, that put the bonds' part of the scattering off by about 10% in the middle of the acoustic band, and by a typical factor of 1.5 (2.7 at worst) at the lowest frequencies tested, either way. Against published calculations of 12 defects, r²SCAN's added resistivity is within 40% for nine. For three shallow dopants it's about two to four times smaller than theirs, which we haven't explained."}, "results": {"r²SCAN": {"mean_conductivity_at_300_K_without_free_carriers_W_per_m_K": {"pure": 50.4, "1e17 per cm³": 50.3, "1e18 per cm³": 50.3, "1e19 per cm³": 49.7, "1e20 per cm³": 44.8, "1e21 per cm³": 28.0}, "defects_per_cm3_that_lower_it_by": {"a tenth": 8.8e+19, "half": "over 1e21"}, "with_1e20_defects_per_cm3": {"fall_at_300_K_percent": 11, "added_thermal_resistivity_at_300_K_m_K_per_kW": 2.5, "conductivity_at_300_K_with_part_of_the_scattering_W_per_m_K": {"the change of mass alone": 44.4, "the change of the bonds alone": 47.1}, "other_conductivities_W_per_m_K": {"at 200 K": {"pure": 81.8, "with_defects": 68.6}, "at 400 K": {"pure": 36.0, "with_defects": 33.1}, "at 600 K": {"pure": 22.3, "with_defects": 21.2}, "with boundaries that limit free paths to 20 nm, at 300 K": {"pure": 19.7, "with_defects": 18.2}, "with boundaries that limit free paths to 100 nm, at 300 K": {"pure": 32.9, "with_defects": 29.3}, "with boundaries that limit free paths to 1000 nm, at 300 K": {"pure": 44.2, "with_defects": 39.0}}, "below_which_half_of_the_heat_is_carried_by_relaxation_times_at_300_K": {"frequency_THz": {"pure": 6.9}, "free_path_nm": {"pure": 33}}, "mean_scattering_rates_of_phonons_at_300_K_per_ns": {"2 THz": {"by_the_defects": 0.12, "by_their_mass_alone": 0.12, "by_their_bonds_alone": 0.038, "in_the_pure_crystal": 55}, "3 THz": {"by_the_defects": 0.52, "by_their_mass_alone": 0.8, "by_their_bonds_alone": 0.17, "in_the_pure_crystal": 140}, "4 THz": {"by_the_defects": 1.8, "by_their_mass_alone": 3.8, "by_their_bonds_alone": 0.47, "in_the_pure_crystal": 300}, "6 THz": {"by_the_defects": 25, "by_their_mass_alone": 77, "by_their_bonds_alone": 2.8, "in_the_pure_crystal": 330}, "8 THz": {"by_the_defects": 55, "by_their_mass_alone": 47, "by_their_bonds_alone": 20, "in_the_pure_crystal": 370}, "12 THz": {"by_the_defects": 86, "by_their_mass_alone": 16, "by_their_bonds_alone": 88, "in_the_pure_crystal": 540}}}, "lowest_resonance": {"frequency_THz": 13}, "the_guest's_neighbours": [{"to": "4 O", "stretching_constant_eV_per_Å2": 4.2}, {"to": "2 O", "distance_Å": 2.09, "stretching_constant_eV_per_Å2": 4.4}], "Mg's_neighbours_in_the_pure_crystal": [{"to": "6 O", "distance_Å": 2.1, "stretching_constant_eV_per_Å2": 1.4}], "principal_stiffnesses_against_moving_that_atom_alone_eV_per_Å2": {"V": [20.8, 20.8, 23.4], "Mg in the pure crystal": [12.3, 12.3, 12.3]}}, "HSE06": {"no_result": "The electrons didn't reach self-consistency in HSE06 by any of the solvers that were tried. "}, "PBEsol": {"mean_conductivity_at_300_K_without_free_carriers_W_per_m_K": {"pure": 50.5, "1e17 per cm³": 50.5, "1e18 per cm³": 50.5, "1e19 per cm³": 49.7, "1e20 per cm³": 44.0, "1e21 per cm³": 26.0}, "defects_per_cm3_that_lower_it_by": {"a tenth": 7.3e+19, "half": "over 1e21"}, "with_1e20_defects_per_cm3": {"fall_at_300_K_percent": 13, "added_thermal_resistivity_at_300_K_m_K_per_kW": 2.9, "conductivity_at_300_K_with_part_of_the_scattering_W_per_m_K": {"the change of mass alone": 44.5, "the change of the bonds alone": 46.6}, "other_conductivities_W_per_m_K": {"at 200 K": {"pure": 81.1, "with_defects": 66.0}, "at 400 K": {"pure": 36.2, "with_defects": 32.8}, "at 600 K": {"pure": 22.3, "with_defects": 21.0}, "with boundaries that limit free paths to 20 nm, at 300 K": {"pure": 20.0, "with_defects": 18.2}, "with boundaries that limit free paths to 100 nm, at 300 K": {"pure": 33.5, "with_defects": 29.2}, "with boundaries that limit free paths to 1000 nm, at 300 K": {"pure": 44.8, "with_defects": 38.6}}, "below_which_half_of_the_heat_is_carried_by_relaxation_times_at_300_K": {"frequency_THz": {"pure": 6.9}, "free_path_nm": {"pure": 30}}, "mean_scattering_rates_of_phonons_at_300_K_per_ns": {"2 THz": {"by_the_defects": 0.15, "by_their_mass_alone": 0.14, "by_their_bonds_alone": 0.054, "in_the_pure_crystal": 55}, "3 THz": {"by_the_defects": 0.74, "by_their_mass_alone": 0.91, "by_their_bonds_alone": 0.23, "in_the_pure_crystal": 150}, "4 THz": {"by_the_defects": 2.8, "by_their_mass_alone": 4.4, "by_their_bonds_alone": 0.6, "in_the_pure_crystal": 290}, "6 THz": {"by_the_defects": 41, "by_their_mass_alone": 86, "by_their_bonds_alone": 4.0, "in_the_pure_crystal": 310}, "8 THz": {"by_the_defects": 56, "by_their_mass_alone": 38, "by_their_bonds_alone": 28, "in_the_pure_crystal": 350}, "12 THz": {"by_the_defects": 90, "by_their_mass_alone": 16, "by_their_bonds_alone": 92, "in_the_pure_crystal": 550}}}, "lowest_resonance": {"frequency_THz": 11}, "the_guest's_neighbours": [{"to": "4 O"}, {"to": "2 O", "distance_Å": 2.09, "stretching_constant_eV_per_Å2": 3.9}], "Mg's_neighbours_in_the_pure_crystal": [{"to": "6 O", "distance_Å": 2.1, "stretching_constant_eV_per_Å2": 1.3}], "principal_stiffnesses_against_moving_that_atom_alone_eV_per_Å2": {"V": [19.4, 19.4, 21.9], "Mg in the pure crystal": [11.8, 11.8, 11.8]}}}, "structure": {"host": {"cell_in_Å": {"r²SCAN": {"a": 4.193}, "HSE06": {"a": 4.197}, "PBEsol": {"a": 4.208}}, "sites_in_r²SCAN": [["Mg", "4a", 0.0, 0.0, 0.0], ["O", "4b", 0.5, 0.5, 0.5]], "starting_structure": "a measured one from the Crystallography Open Database"}, "the_guest's_place_in_r²SCAN_as_fractions_of_the_cell": [0.0, 0.0, 0.0], "nearby_atoms_in_r²SCAN_in_Å_from_the_guest_with_x_along_a_and_y_in_the_plane_of_a_and_b": [["V", 0.0, 0.0, 0.0], ["O", 0.0, 0.0, 2.03], ["O", -2.03, 0.0, 0.0], ["O", 2.03, 0.0, 0.0], ["O", 0.0, 0.0, -2.03], ["O", 0.0, 2.09, 0.0], ["O", 0.0, -2.09, 0.0], ["Mg", 2.11, 2.12, 0.0], ["Mg", -2.11, -2.12, 0.0], ["Mg", 0.0, 2.12, -2.11], ["Mg", 0.0, -2.12, 2.11], ["Mg", 2.11, -2.12, 0.0], ["Mg", 0.0, -2.12, -2.11], ["Mg", -2.11, 2.12, 0.0], ["Mg", 0.0, 2.12, 2.11], ["Mg", -2.12, 0.0, -2.12], ["Mg", 2.12, 0.0, 2.12], ["Mg", 2.12, 0.0, -2.12], ["Mg", -2.12, 0.0, 2.12]]}, "notes": {"on all the methods": ["These values are for this defect alone, spread at random, with no clusters or precipitates. The higher concentrations may be far more than the crystal can dissolve.", "A charged defect comes with free carriers or with other defects that balance its charge, and their own scattering is left out, as is any heat that carriers conduct. For a shallow dopant, the free carriers can scatter more than the dopant does.", "The charge's pull on the ions is included only within the supercell. In 16 tests in r²SCAN, carrying it on to 11 Å by Coulomb's law typically raised the added resistivity by about 10% (from −4 to +21%), so it's probably a little low here, unless other charges screen that pull. The rates at the lowest frequencies typically rose by half, and at most nearly threefold, while some others fell. In 56 more tests it moved the lowest resonance by over 10% in about a tenth, and at most by a factor of two.", "Scattering by the defect's spin, or by its hopping between equivalent distortions, is left out.", "Spin–orbit coupling is left out.", "In r²SCAN, the added resistivity at 1e20 per cm³ changes by 0.74% without the finest mesh of wavevectors, by relaxation times, and by 5.5% if the second neighbours' own force constants come from the strain alone.", "The pure crystal's own force constants and scattering rates were calculated once beforehand, in 138 core-hours, which the runs below leave out.", "VASP prints its BRMIX warning once in a charged cell's first, rough run, since that starts from neutral atoms' density. That one is harmless."], "on PBEsol": ["Its highest filled level lies only 0.11 eV below the lowest empty one of that spin. The force constants are sensitive to that gap, and phonons may also scatter by exciting the electrons, which is left out."]}, "run_times": ["r²SCAN relaxation in VASP, 3 runs (64 to 216 atoms): 539 to 2,730 s each on 32 vCPUs (AMD EPYC, Intel Xeon).", "r²SCAN relaxation in VASP (64 atoms): 132 s on 16 vCPUs (AMD EPYC).", "r²SCAN force constants in VASP (64 atoms): 3,793 s on 16 vCPUs (AMD EPYC).", "the change in the force constants, and the supercell's stability, 3 runs: 2 s each on 4 vCPUs (AMD EPYC, Intel Xeon).", "r²SCAN force constants in VASP, 3 runs (216 atoms): 2,803 to 10,231 s each on 32 vCPUs (AMD EPYC).", "the T-matrix, and the Boltzmann equation in phono3py, 2 runs: 323 to 442 s each on 16 vCPUs (AMD EPYC, Intel Xeon).", "the scattering's phase shifts, for any resonances, 2 runs: 70 to 75 s each on 16 vCPUs (AMD EPYC, Intel Xeon).", "HSE06 relaxation in VASP (64 atoms): 490 s on 16 vCPUs (AMD EPYC).", "HSE06 single point, with the orbitals' phases, in VASP (64 atoms): 216 s on 16 vCPUs (Intel Xeon).", "force constants in VASP, with no result: 8,908 s on 16 vCPUs (AMD EPYC).", "PBEsol relaxation in VASP (64 atoms): 303 s on 16 vCPUs (AMD EPYC).", "PBEsol force constants in VASP (64 atoms): 1,604 s on 16 vCPUs (Intel Xeon)."]}